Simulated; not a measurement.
{"formula": "Pd5Cu2Te", "space_group": "I4/mmm", "property": "Bader charges", "method": {"name": "r²SCAN, with Bader's analysis of the density", "program": "our DFT code", "known_error": "In our tests on over 100 crystals, our DFT code's and VASP's mean charges of an element differed by 0.01 e in the median, and by about 0.3 e at most, in perchlorates, where our DFT code's match a calculation with all the electrons."}, "notes": ["A Bader charge is not an oxidation state: in a salt it's usually smaller, and in an alloy it also counts how the atoms share the space.", "Our own script averages the atoms' charges, and gives any maximum of the density on a bond between two like atoms of a non-metal or metalloid to those atoms.", "Electrons between the atoms, as in an electride, count as an atom's unless the density has a maximum there.", "The values leave out spin–orbit coupling."], "structure": {"cell": {"a": 5.708, "c": 7.349}, "sites": [["Pd", "2a", 0, 0, 0], ["Pd", "8f", 0.25, 0.25, 0.25], ["Cu", "4c", 0, 0.5, 0], ["Te", "2b", 0, 0, 0.5]], "relaxed_in": "r²SCAN", "starting_structure": "a calculated one from the Alexandria database"}, "values": {"mean_charges_e": {"Pd": -0.17, "Cu": 0.28, "Te": 0.29}, "mean_basin_volumes_Å3": {"Pd": 15.7, "Cu": 11.5, "Te": 18.2}}, "ground_state": {"method": "r²SCAN", "program": "our DFT code", "energy_above_hull_meV_per_atom": 57, "magnetic_order": "none"}, "run_times": {"this_property": ["Our DFT code, r²SCAN single point with Bader charges (8 atoms, 9×9×9 k-mesh): 28 s on 4 vCPUs (AMD EPYC)."]}}